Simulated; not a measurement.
{"formula": "Sc5O7", "space_group": "C2/m", "property": "surface energy and work function", "of": {"face": "(0 1 0)", "termination": "Sc5O7, with Sc5O7 at 1.50 Å beneath it as cut"}, "method": {"name": "r²SCAN on a slab", "program": "dft", "known_error": "In our r²SCAN tests, work functions were 0.2 eV too low on average and up to 0.7 (37 faces of 16 crystals), and five elements' mean surface energies within 21% of measurement; compounds' are untested."}, "notes": ["The surface stress is rough: in our test on one face of a metal, it went from 0.8 to 1.9 N/m with the mesh and the thickness.", "The cut breaks 27.5 Sc–O (2.11 to 2.34 Å) bonds per nm², for the two new faces together.", "The slab is bare and stoichiometric. A learned potential (PET-OMat) chose its cut and starting positions, from which r²SCAN relaxed it. A reconstruction may have been missed, and no other thickness was tried."], "structure": {"cell": {"a": 10.108, "b": 3, "c": 8.972, "beta": 105.46}, "sites": [["Sc", "2a", 0, 0, 0], ["Sc", "4i", 0.109, 0, 0.4169], ["Sc", "4i", 0.3025, 0, 0.189], ["O", "2d", 0, 0.5, 0.5], ["O", "4i", 0.0447, 0, 0.7872], ["O", "4i", 0.2604, 0, 0.6422], ["O", "4i", 0.3428, 0, 0.9473]], "relaxed_in": "r²SCAN", "starting_structure": "a calculated one from the Alexandria database", "slab": {"atoms": 84, "thickness_A": 10.5, "surface_cell": {"a": 8.97, "b": 10.11, "gamma": 74.5}}}, "values": {"surface_energy_J_per_m2": 1.96, "work_function_eV": 3.24, "tensile_surface_stress_averaged_over_directions_N_per_m": -0.1, "outer_atoms_move_out_from_slab_middle_A": {"Sc": {"least": -0.22, "greatest": 0.12}, "O": {"least": -0.25, "greatest": 0.23}}}, "ground_state": {"method": "r²SCAN", "program": "dft", "energy_above_hull_meV_per_atom": 57, "magnetic_order": "none"}, "notes_on_the_results": {"notes": ["Relaxing forms new Sc–O bonds of 2.09 Å in place of severed ones."]}, "run_times": {"this_property": ["The learned potential PET-OMat, first guess at the structure, which DFT may not use (12 atoms): 7 s on 4 vCPUs (Intel Xeon).", "The learned potential PET-OMat, screening and relaxations of candidate slabs, 3 runs (at most 112 atoms): from 66 s (1 face) to 4.6 min (15 faces) on 16 vCPUs, summing to 7.1 min.", "r²SCAN relaxation in a fixed cell (24 atoms, 91 k-points, cell with vacuum, 6 steps): 59 s on 16 vCPUs (AMD EPYC).", "r²SCAN relaxation in a fixed cell (48 atoms, 39 k-points, cell with vacuum, 8 steps): 5 s on one H100 GPU.", "r²SCAN single point, 4 runs: from 83 s (12 atoms, 1,748 k-points) to 4.3 min (24 atoms, 209 k-points, cell with vacuum) on 4 vCPUs (Intel Xeon), summing to 11 min.", "r²SCAN relaxation in a fixed cell (84 atoms, 20 k-points, cell with vacuum, 10 steps): 3.6 min on 16 vCPUs (AMD EPYC).", "r²SCAN single point, 2 runs: 51 s (12 atoms, 1,848 k-points) and 2.3 min (84 atoms, 42 k-points, cell with vacuum) on 16 vCPUs (AMD EPYC).", "Together these used 4.7 vCPU-hours and 5 s of an H100.", "These runs were for 3 cuts of its faces together."]}}